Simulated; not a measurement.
{"formula": "EuPS3", "space_group": "P2_1/c", "property": "relaxed structure and formation energy", "method": {"name": "r²SCAN", "program": "dft", "known_error": "On compounds other than oxides and halides in our tests, it missed measured formation enthalpies by 0.06 eV per atom and volumes by 1.6% on average. Its competing phases and elements may have used one too. Put on one zero, their energies agreed within 0.13 meV per atom in nine of ten, but about one magnetic run in fifty ended in another state."}, "notes": ["A learned potential took the relaxation's first steps, and DFT finished it. No distortion of lower symmetry was looked for, except any that an order of spins or orbitals brings, so the crystal may be unstable against one.", "The hull is built from a list of measured and predicted phases of these elements, in the same method. Most of those were relaxed by a learned potential and then loosely by DFT, which in a few left the potential's cell as it was.", "A label such as S1 counts that element's sites, in the structure's order.", "Our list of phases has no other structure of this formula, so none was compared.", "r²SCAN can make the volume of a compound of divalent Eu 5% too small.", "r²SCAN can choose the wrong magnetic order, or give one to a crystal that really has none."], "values": {"formation_energy_eV_per_atom": -1.291, "energy_above_hull_meV_per_atom": 0, "cohesive_energy_eV_per_atom": 4.18, "band_gap_eV": 0.91, "gap_is_direct": true, "least_direct_gap_eV": 0.91, "density_g_per_cm3": 3.97, "volume_Å3_per_atom": 23.37, "magnetic_order": "ferromagnetic", "kind_of_order_is_decided_in_this_method": true, "net_moment_μB_per_formula_unit": 7.0, "dimensions_of_bonding": 3, "is_polar": false, "nearest_neighbours_Å": {"P–S": 2.02, "Eu–S": 3.01}, "neighbours": {"Eu": "8 S at 3.01 to 3.18 Å [1 more S at 3.86 Å]", "P": "3 S (1 at 2.02 and 2 at 2.03 Å) and 1 P at 2.23 Å", "S1": "1 P at 2.03 Å and 3 Eu (1 at 3.03, 1 at 3.05 and 1 at 3.18 Å)", "S2": "1 P at 2.03 Å and 3 Eu (1 at 3.11, 1 at 3.14 and 1 at 3.17 Å)", "S3": "1 P at 2.02 Å and 2 Eu at 3.01 and 3.07 Å"}, "lowest_mixture_of_other_formulas": [{"formula": "Eu3P2S8", "space_group": "R-3c", "share_of_atoms": 0.867, "formation_energy_eV_per_atom": -1.389, "structure_is_by_analogy": true}, {"formula": "PS", "space_group": "P2_1/c", "share_of_atoms": 0.133, "formation_energy_eV_per_atom": -0.194, "structure_is_by_analogy": true}], "energy_above_that_mixture_meV_per_atom": -62}, "measured": ["Measured at an unlisted temperature: a = 6.593 Å, b = 7.531 Å, c = 11.338 Å and β = 124.06° (Jörgens et al., Zeitschrift für anorganische und allgemeine Chemie 629, 429, 2003; COD 1536178). The relaxed volume is 0.2% larger. In the measured cell, the relaxed fractional coordinates put every atom within 0.08 Å of its measured place.", "Measured: volume 23.32 Å³/atom (diffraction)."], "structure": {"cell": {"a": 6.634, "b": 7.555, "c": 11.288, "beta": 124.29}, "sites": [["Eu", "4e", 0.2073, 0.1163, 0.2494], ["P", "4e", 0.132, 0.6071, 0.0661], ["S", "4e", 0.0856, 0.1989, 0.9397], ["S", "4e", 0.2812, 0.6874, 0.9599], ["S", "4e", 0.369, 0.4995, 0.2609]], "relaxed_in": "r²SCAN", "before_relaxation": {"source": "a measured one from the Crystallography Open Database", "space_group": "P2_1/c", "cell": {"a": 6.593, "b": 7.531, "c": 11.338, "beta": 124.06}, "sites": [["Eu", "4e", 0.205, 0.111, 0.2485], ["P", "4e", 0.1277, 0.6079, 0.0654], ["S", "4e", 0.0966, 0.2003, 0.9439], ["S", "4e", 0.2846, 0.6902, 0.964], ["S", "4e", 0.3586, 0.504, 0.2604]]}}, "notes_on_the_results": {"notes": ["Through its 8 S, Eu shares edges with 4 Eu and 2 P, and corners with 6 Eu and 4 P. Through its 3 S, P shares edges with 2 Eu, and corners with 4 Eu.", "The formation energy is relative to distorted bcc Eu (antiferromagnetic in r²SCAN), black P (measured enthalpies usually start from red P or else from white P, which lies higher) and orthorhombic S₈.", "The PS in the mixture lies 30 meV per atom below a measured form, which is in space group C2/c (COD 2106562).", "The relaxed crystal is itself among the listed phases, one from the Materials Project, and the Materials Project or the COD lists a sample in its space group.", "The band gap is direct, at the zone-boundary point k = (0.5, 0, 0). Both edges of the gap belong to the majority spin. The valence bands are as high at a point near k = (0.42, 0.02, −0.67), to within 0.01 eV. r²SCAN puts europium's filled 4f states too high, so the real gap may be much wider than r²SCAN's. Here k is in the reciprocal axes of the conventional cell."]}, "run_times": {"relaxation_and_ground_state": ["r²SCAN single point (20 atoms, 24 k-points, spin-polarised): 29 s on 4 vCPUs (AMD EPYC).", "r²SCAN single point, 21 runs (spin-polarised): from 12 s (20 atoms, 48 k-points, light settings) to 68 s (20 atoms, 90 k-points) on 16 vCPUs (AMD EPYC), summing to 8.0 min.", "r²SCAN relaxation (20 atoms, 54 k-points, spin-polarised, 5 steps): 32 s on 16 vCPUs (AMD EPYC).", "r²SCAN single point with band energies, 2 runs (20 atoms, 90 k-points, spin-polarised): 44 s (bands at 58 k-points) and 52 s (bands at 101 k-points) on 16 vCPUs (AMD EPYC).", "Together these used 2.7 vCPU-hours."]}}